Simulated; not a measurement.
{"formula": "HoCoSi2", "space_group": "Cmcm", "property": "phonon spectrum", "method": {"name": "harmonic phonons by finite displacements in r²SCAN", "program": "Our DFT code for the forces and phonopy 4.13 for the interpolation, with our own scripts for the force constants and sums", "known_error": "In our tests on crystals that r²SCAN makes metals without moments, the entropy at 298 K was typically 2% from the measured one and at worst 13% too low (13 crystals), the highest optical frequency at Γ, without any longitudinal shift, typically 4% and at worst 14% (14), and the zone's boundary wasn't tested."}, "notes": ["The force constants are from frozen waves at 12 distinct wavevectors, on a superlattice that is at least 11 Å across.", "The electrons are smeared by 0.15 eV, which weakens any anomaly that comes from the Fermi surface.", "The sums over the modes are given whether or not the crystal survives to each temperature, and leave out anharmonicity, thermal expansion and the electrons' part.", "The sums also lack the part of the 4f electrons that are held in the core.", "The k-points can move a metal's low modes far: in our tests a denser mesh raised one by half in one metal, and made a large imaginary one real in another.", "An instability that the Fermi surface causes between the calculated wavevectors could be missed, as could a weak one to a uniform strain.", "The Debye temperature is that of a Debye spectrum with the same mean frequency, and can lie far from the usual one, which rests on the sound waves.", "The dispersion's lines are in the reciprocal axes of the conventional cell, and run from Γ up to the wave that doubles the primitive cell. A point with * is interpolated, which is least sure for the lowest branches, and can make a real mode imaginary.", "Wavevectors q are in the reciprocal axes of the conventional cell. After ≡ comes the shortest equivalent one.", "Our tests of these vibrations against measurement had no crystal with a partly filled 4f shell in the core.", "The remaining notes are on the crystal's structure and ground state.", "Ho is calculated as trivalent, with its 4f electrons held in the core, so their moment and levels are left out. Its PAW file is pslibrary's, regenerated with an added f projector that was set by agreement with VASP."], "values": {"has_imaginary_modes": false, "highest_frequency_cm-1": 445, "optical_frequencies_at_gamma_cm-1": [88, 96, 102, 112, 115, 124, 126, 150, 221, 222, 235, 253, 305, 320, 325, 338, 360, 375, 386, 387, 445], "frequencies_at_zone_boundary_cm-1": {"q = (1, 0, 0) ≡ (0, 1, 0)": [55, 62, 67, 69, 90, 97, 99, 107, 125, 133, 180, 183, 222, 224, 237, 321, 326, 338, 341, 360, 376, 383, 387, 440], "q = (1/2, 1/2, 1/2)": [82, 82, 98, 98, 109, 109, 132, 132, 167, 167, 227, 227, 241, 241, 290, 290, 299, 299, 332, 332, 340, 340, 416, 416], "q = (0, 0, 1/2)": [87, 87, 103, 103, 107, 107, 126, 126, 151, 151, 222, 222, 225, 225, 313, 313, 323, 323, 344, 344, 349, 349, 415, 415], "q = (1/2, 1/2, 0)": [88, 92, 97, 100, 106, 111, 126, 127, 131, 171, 212, 215, 226, 234, 240, 307, 312, 329, 341, 361, 363, 376, 389, 432], "q = (1, 0, 1/2) ≡ (0, 1, 1/2)": [89, 89, 100, 100, 110, 110, 124, 124, 143, 143, 227, 227, 241, 241, 302, 302, 326, 326, 345, 345, 346, 346, 417, 417]}, "dispersion_cm-1": {"(ζ, 0, 0)": {"ζ = 0": [0, 0, 0, 88, 96, 102, 112, 115, 124, 126, 150, 221, 222, 235, 253, 305, 320, 325, 338, 360, 375, 386, 387, 445], "ζ = 1/4*": [56, 60, 87, 94, 99, 107, 119, 134, 139, 154, 161, 218, 219, 229, 252, 307, 315, 337, 341, 344, 374, 384, 389, 439], "ζ = 1/2": [87, 93, 98, 99, 104, 112, 125, 126, 131, 173, 212, 215, 228, 230, 241, 306, 313, 329, 342, 361, 363, 377, 389, 432], "ζ = 3/4*": [75, 75, 80, 87, 101, 104, 105, 136, 139, 164, 179, 201, 219, 221, 238, 305, 332, 333, 343, 354, 375, 378, 387, 436], "ζ = 1": [55, 62, 67, 69, 90, 97, 99, 107, 125, 133, 180, 183, 222, 224, 237, 321, 326, 338, 341, 360, 376, 383, 387, 440]}, "(0, ζ, 0)": {"ζ = 0": [0, 0, 0, 88, 96, 102, 112, 115, 124, 126, 150, 221, 222, 235, 253, 305, 320, 325, 338, 360, 375, 386, 387, 445], "ζ = 1/4*": [16, 17, 29, 87, 94, 101, 111, 113, 125, 128, 152, 221, 222, 235, 244, 312, 320, 325, 338, 360, 375, 386, 387, 444], "ζ = 1/2": [31, 34, 56, 82, 88, 99, 109, 109, 125, 130, 157, 222, 222, 225, 236, 321, 323, 327, 338, 360, 376, 385, 387, 442], "ζ = 3/4*": [46, 50, 74, 78, 79, 98, 104, 108, 125, 132, 166, 203, 222, 223, 237, 321, 325, 336, 338, 360, 376, 384, 387, 440], "ζ = 1": [55, 62, 67, 69, 90, 97, 99, 107, 125, 133, 180, 183, 222, 224, 237, 321, 326, 338, 341, 360, 376, 383, 387, 440]}, "(0, 0, ζ)": {"ζ = 0": [0, 0, 0, 88, 96, 102, 112, 115, 124, 126, 150, 221, 222, 235, 253, 305, 320, 325, 338, 360, 375, 386, 387, 445], "ζ = 1/8*": [30, 38, 56, 90, 98, 102, 106, 125, 125, 137, 152, 220, 223, 235, 253, 310, 319, 322, 342, 360, 367, 380, 393, 443], "ζ = 1/4*": [56, 72, 92, 96, 100, 103, 108, 127, 141, 155, 168, 218, 221, 233, 267, 313, 319, 326, 347, 352, 358, 370, 399, 437], "ζ = 3/8*": [75, 92, 94, 103, 103, 108, 118, 129, 143, 165, 202, 220, 221, 230, 294, 312, 323, 334, 334, 348, 353, 358, 406, 426], "ζ = 1/2": [87, 87, 103, 103, 107, 107, 126, 126, 151, 151, 222, 222, 225, 225, 313, 313, 323, 323, 344, 344, 349, 349, 415, 415]}}, "density_of_states": {"bin_width_cm-1": 25, "percent_of_modes": [0, 1, 3, 12, 12, 9, 6, 1, 8, 8, 1, 3, 7, 14, 6, 3, 3, 3]}, "mean_frequency_cm-1": 226, "mean_frequency_by_element_cm-1": {"Ho": 106, "Co": 216, "Si": 292}, "debye_temperature_of_the_mean_frequency_K": 434, "widest_gap_cm-1": 0, "zero_point_energy_meV_per_atom": 42.1, "vibrational_free_energy_meV_per_atom": {"50 K": 42, "100 K": 39, "200 K": 24, "298 K": 0, "600 K": -115, "1000 K": -327}, "vibrational_entropy_J_per_K_mol_atoms": {"50 K": 2.4, "100 K": 8.3, "200 K": 19.5, "298 K": 27.9, "600 K": 44.2, "1000 K": 56.7}, "isochoric_heat_capacity_J_per_K_mol_atoms": {"50 K": 5.3, "100 K": 12.3, "200 K": 19.6, "298 K": 22.2, "600 K": 24.2, "1000 K": 24.7}, "isochoric_specific_heat_at_298_K_J_per_g_K": 0.317, "mean_on_site_force_constant_N_per_m": {"Ho": 121, "Co": 196, "Si": 154}, "rms_displacement_along_one_axis_at_298_K_Å": {"Ho": 0.072, "Co": 0.076, "Si": 0.079}, "rms_displacement_along_one_axis_at_0_K_Å": {"Ho": 0.032, "Co": 0.041, "Si": 0.049}, "rms_displacement_by_axis_at_298_K_Å": {"Ho": {"a": 0.071, "b": 0.073, "c": 0.072}, "Co": {"a": 0.079, "b": 0.073, "c": 0.076}, "Si": {"a": 0.088, "b": 0.072, "c": 0.077}}}, "structure": {"cell": {"a": 3.986, "b": 16.16, "c": 3.938}, "sites": [["Ho", "4c", 0, 0.1087, 0.25], ["Co", "4c", 0, 0.3213, 0.25], ["Si", "4c", 0, 0.4573, 0.25], ["Si", "4c", 0, 0.7502, 0.25]], "relaxed_in": "r²SCAN", "starting_structure": "a measured one from the Crystallography Open Database"}, "ground_state": {"method": "r²SCAN", "program": "our DFT code", "energy_above_hull_meV_per_atom": 0, "magnetic_order_without_4f_moments": "none"}, "notes_on_the_results": {"notes": ["The zone's boundary is listed only where a wave doubles the cell. The softest mode there has 53% of its kinetic energy on Ho, 28% on Co and 19% on Si, and moves the atoms mostly along a.", "The spectrum has no gap wider than 6 cm⁻¹."]}, "run_times": {"this_property": ["Our DFT code, r²SCAN single point (8 atoms, 800 k-points): 40 s on 4 vCPUs (Intel Xeon).", "Our DFT code, r²SCAN single point, 73 runs: from 31 s (16 atoms, 400 k-points) to 5.6 min (32 atoms, 200 k-points) on 16 vCPUs, summing to 2.9 h.", "phonopy, phonon spectrum and thermal properties from given force constants (8 atoms): 2 s on 4 vCPUs (AMD EPYC).", "phonopy, phonon density of states from given force constants (8 atoms): 2 s on 4 vCPUs (AMD EPYC).", "phonopy, phonon dispersion from given force constants (8 atoms): 1 s on 4 vCPUs (AMD EPYC).", "Together these used 47 vCPU-hours."]}}